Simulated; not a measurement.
{"formula": "Sc2Mg3Ag3", "space_group": "R3m", "property": "plasma frequency and Fermi velocity", "method": {"name": "r²SCAN", "program": "The DFT code and BoltzTraP2 26.3.1", "known_error": "In our tests on 28 metals, its plasma frequencies missed the measured ones by 13% in the median and were mostly too high, most of all in the magnets Fe and FeSn, at 1.7 and 2.6 times the measured."}, "notes": ["BoltzTraP2 interpolated the bands from 2480 irreducible k-points. The sums over the Fermi surface are at 300 K, without spin–orbit coupling. The plasma frequency is Drude's, unscreened. All electrons are taken to have one mean free path λ, which isn't calculated. Correlations that make electrons heavier are left out."], "values": {"plasma_frequency_eV": 3.98, "rms_fermi_velocity_1e5_m_per_s": 4.15, "resistivity_times_mean_free_path_1e-16_ohm_m2": 14.4, "lowest_plasma_frequency_eV": 3.89, "highest_plasma_frequency_eV": 4.15, "resistivity_times_mean_free_path_along_best_axis_1e-16_ohm_m2": 13.2, "resistivity_times_mean_free_path_along_worst_axis_1e-16_ohm_m2": 15.0}, "structure": {"cell": {"a": 4.802, "c": 23.531}, "sites": [["Sc", "3a", 0, 0, 0], ["Sc", "3a", 0, 0, 0.4886], ["Mg", "3a", 0, 0, 0.2401], ["Mg", "3a", 0, 0, 0.6179], ["Mg", "3a", 0, 0, 0.747], ["Ag", "3a", 0, 0, 0.1209], ["Ag", "3a", 0, 0, 0.3631], ["Ag", "3a", 0, 0, 0.8739]], "relaxed_in": "r²SCAN", "starting_structure": "a calculated one from the Alexandria database"}, "ground_state": {"method": "r²SCAN", "program": "dft", "energy_above_hull_meV_per_atom": 3, "magnetic_order": "none"}, "notes_on_the_results": {"notes": ["The plasma frequency is 3.89 eV in the ab plane and 4.15 along c, with a root mean square of 3.98. On their own k-mesh, these sums have 0.69 states per eV and atom at the Fermi level.", "The resistivity times λ is 15.0 × 10⁻¹⁶ Ω m² in the ab plane and 13.2 along c, with a harmonic mean of 14.4."]}, "run_times": {"this_property": ["r²SCAN single point with band energies, 2 runs (8 atoms, 256 k-points): 13 s (bands at 58 k-points) and 21 s (bands at 144 k-points) on 4 vCPUs (AMD EPYC).", "r²SCAN single point with band energies, 8 runs (8 atoms, 256 k-points): from 16 s (bands at 320 k-points) to 44 s (bands at 1,240 k-points) on 16 vCPUs (AMD EPYC), summing to 3.3 min.", "BoltzTraP2, band interpolation and Boltzmann transport, 5 runs (8 atoms): from 5 s (6 bands, 58 irreducible k-points) to 44 s (7 bands, 2,480 irreducible k-points) on 4 vCPUs (AMD EPYC), summing to 78 s.", "Together these used 60 vCPU-minutes."]}}